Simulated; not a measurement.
{"formula": "MnIrAsO6", "space_group": "P-31c", "property": "magnetocrystalline anisotropy and orbital moments", "method": {"name": "r²SCAN with spin–orbit coupling, by second variation with a local stand-in for r²SCAN's exchange–correlation kernel in the spins' response", "program": "dft", "known_error": "On 20 ferromagnetic metals in our tests, given their measured structures and orders, it had the measured easy direction for 15 and the anisotropy constant within a factor of two for 10, but another order can reverse its sign."}, "notes": ["The finest k-mesh has 2,560 points, with 113 empty bands and a smearing of 0.1 eV.", "In the calculated order, spins are opposed in all of the Ir–Mn pairs at 3.65 Å and in none of the Mn–Mn pairs at 4.47 Å. The real crystal's pattern can be another.", "The remaining notes are on the crystal's structure and ground state.", "The magnetic orders were compared without spin–orbit coupling, which is strong on Ir, and can change which is lowest.", "r²SCAN+U can choose the wrong magnetic order, or give one to a crystal that really has none."], "caution": "The crystal's structure or ground state is in some doubt; see the notes after the results.", "values": {"anisotropy_constant_MJ_per_m3": null}, "structure": {"cell": {"a": 4.996, "c": 8.939}, "sites": [["Mn", "2b", 0, 0, 0], ["Ir", "2c", "1/3", "2/3", 0.25], ["As", "2d", "2/3", "1/3", 0.25], ["O", "12i", 0.0168, 0.3658, 0.636]], "relaxed_in": "r²SCAN+U (U = 1.7 eV on Mn)", "starting_structure": "a calculated one from the Alexandria database"}, "ground_state": {"method": "r²SCAN+U", "program": "dft", "energy_above_hull_meV_per_atom": 78, "magnetic_order": "ferrimagnetic"}, "notes_on_the_results": {"notes": ["None of the figures below is given as a value, since it is an oxide or a halide that comes out as a metal, which is often false and then spoils the anisotropy.", "Spin–orbit coupling is added to the collinear state by second variation. In r²SCAN the spin moments within atomic spheres are Mn 4.01, Ir −0.64, O −0.09 μB. This calculation leaves out the U, so its moments and gap differ from the ground state's. The net spin moment gives μ₀M = 0.36 T. The magnetic atoms are taken to be those of Mn and Ir.", "The easy axis comes out as c. Spins at right angles to it, along [1 −1 0], cost 12276.91 meV per magnetic atom more, so K = 40726.84 MJ/m³, to within about 2.34 from the k-points and their smearing.", "Orbital moments within atomic spheres, in second variation, with the spins along c and then along [1 −1 0], and positive where parallel to the atom's spin: Mn −0.005 and 0.003; Ir 0.091 and 0.260; O 0.005 and 0.010 μB.", "The remaining notes are on the crystal's structure and ground state.", "The crystal comes out as a metal with its U, which suits insulators: a U favours moments, and an order of charges or orbitals that would open a gap can be missed."]}, "run_times": {"this_property": ["r²SCAN single point with force-theorem magnetic anisotropy, 2 runs (18 atoms, 320 k-points, spin-polarised): 57 s and 2.2 min (2,560-point k-mesh for the non-self-consistent bands) on 16 vCPUs (AMD EPYC).", "pymatgen, Ewald sums of magnetic dipoles: 1 s on 4 vCPUs (Intel Xeon).", "Together these used 51 vCPU-minutes."]}}